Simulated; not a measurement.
{"formula": "Li2HgO2", "space_group": "I4/mmm", "property": "effective masses", "method": {"name": "r²SCAN without spin–orbit coupling or phonons, as the bare bands' conductivity masses, averaged over each edge's carriers at 300 K", "program": "The DFT code and BoltzTraP2 26.3.1", "known_error": "In our tests against HSE06 with spin–orbit coupling, r²SCAN's mean masses were 8% off for the electrons of 12 semiconductors and 13% off for the holes of nine, which were mostly too light."}, "notes": ["A carrier's mass is the harmonic mean over directions.", "The distance to the next band is the least at one k-point, among the states within 0.1 eV of the edge.", "Spin–orbit coupling on its heavy atoms can change the masses markedly.", "Coordinates of k are in the reciprocal axes of the conventional cell.", "The remaining notes are on the crystal's structure and ground state.", "The gap in r²SCAN is typically 20 to 30% too narrow, by our tests."], "structure": {"cell": {"a": 3.033, "c": 12.555}, "sites": [["Li", "4e", 0, 0, 0.3116], ["Hg", "2a", 0, 0, 0], ["O", "4e", 0, 0, 0.1579]], "relaxed_in": "r²SCAN", "starting_structure": "a calculated one from the Materials Project"}, "values": {"electron_mass_mₑ": 0.46, "electron_masses_by_direction_mₑ": {"in the ab plane": 0.34, "along c": 1.3}, "electron_density_of_states_mass_mₑ": 1.5, "effective_density_of_conduction_states_at_300_K_per_cm3": 4.5e+19, "conduction_bottom_at": "near k = (0.53, 0, 0)", "distance_to_the_next_conduction_band_eV": 2.92, "hole_mass_mₑ": 1.7, "hole_masses_by_direction_mₑ": {"in the ab plane": 1.4, "along c": 2.6}, "hole_density_of_states_mass_mₑ": 6.4, "effective_density_of_valence_states_at_300_K_per_cm3": 4e+20, "valence_top_at": "near k = (0.36, 0, 1)", "distance_to_the_next_valence_band_eV": 0.0}, "ground_state": {"method": "r²SCAN", "program": "dft", "energy_above_hull_meV_per_atom": 121, "magnetic_order": "none"}, "notes_on_the_results": {"notes": ["The remaining notes are on the crystal's structure and ground state.", "The crystal lies 121 meV per atom above another structure of this formula, one from our own calculations in space group I4/mmm too but with its atoms arranged differently."]}, "run_times": {"this_property": ["r²SCAN single point with band energies, 6 runs (5 atoms, 144 k-points): from 4 s (bands at 108 k-points) to 11 s (bands at 320 k-points) on 4 vCPUs (Intel Xeon), summing to 42 s.", "BoltzTraP2, band interpolation and Boltzmann transport (5 atoms, 3 bands, 602 irreducible k-points): 9 s on 4 vCPUs (AMD EPYC).", "Together these used 3.4 vCPU-minutes."]}}